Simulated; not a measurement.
{"formula": "Ca6Mg5Sn", "space_group": "Cmmm", "property": "orbital make-up of the electronic states", "method": {"name": "r²SCAN, with Löwdin's projections of the states", "program": "our DFT code", "known_error": "In our tests on 61 crystals, our DFT code and VASP agreed within 0.05 eV on a centre and 1 point on a share nine times in ten, but another choice of orbitals often changes a share by 10 to 60% of itself, and typically moves a centre by 0.1 eV, or by 0.3 for an early metal's d and 0.7 for a metal's p."}, "notes": ["Our DFT code projects the states on free atoms' orbitals, made orthogonal by Löwdin's method, and our own script averages over energy, so counts and shares are approximate.", "A shell's centre is the mean energy of the middle 80% of its filled states, over all its element's atoms, and its marks are the means around their 10% and 90% points. Its count includes its share of the bonds, so a formally empty shell has one too.", "Energies are from the Fermi level, and states are counted down to −17 eV. A shell may have gaps between its marks, so its centre is a mean and needn't be a level. Weight in a distant band can pull a mark far out, and the centre too.", "Densities of states are of both spins, and are converged to about 5%, except beside narrow peaks and in dips. Those at the Fermi level are averaged over about 0.1 eV, so beside a steep edge they take in its tail.", "The empty d shell of Ca is projected on for the shares, and not for the counts.", "The d shell of Ca is wide enough to take in part of the neighbours' states, so its weight at the Fermi level can be too high.", "These states are calculated without spin–orbit coupling, which would split Sn 5p."], "caution": "Some of these results are doubtful; see the notes after them.", "structure": {"cell": {"a": 5.556, "b": 16.778, "c": 7.81}, "sites": [["Ca", "4k", 0, 0, 0.2582], ["Ca", "8n", 0, 0.3379, 0.2525], ["Mg", "2b", 0.5, 0, 0], ["Mg", "4i", 0, 0.1676, 0], ["Mg", "4j", 0, 0.1757, 0.5], ["Sn", "2c", 0.5, 0, 0.5]], "relaxed_in": "r²SCAN", "starting_structure": "a calculated one from the Alexandria database"}, "values": {"filled_shells": {"Sn 5s": {"electrons_per_atom": 1.8, "centre_eV": -7.11, "lower_mark_eV": -7.5, "upper_mark_eV": -3.9}, "Sn 5p": {"electrons_per_atom": 4.3, "centre_eV": -1.74, "lower_mark_eV": -3.2, "upper_mark_eV": -0.6}}, "states_at_the_fermi_level_per_eV_per_atom": 0.61, "mean_states_per_eV_per_atom_in_ranges_from_the_fermi_level": {"−1.5 to 0 eV": 0.58, "−0.3 to 0 eV": 0.68, "0 to 0.3 eV": 0.58, "0 to 1.5 eV": 0.58}, "shares_at_the_fermi_level_percent": {"Ca 3d": 53, "Sn 5p": 4, "the rest": 43}, "states_at_the_fermi_level_per_eV_per_atom_of_its_element": {"Ca 3d": 0.64, "Sn 5s": 0.019, "Sn 5p": 0.29}}, "ground_state": {"method": "r²SCAN", "program": "our DFT code", "energy_above_hull_meV_per_atom": 58, "magnetic_order": "none"}, "notes_on_the_results": {"notes": ["Within 1.5 eV of the Fermi level the density of states, per eV and atom and averaged over about 0.1 eV, is highest (0.71) at −0.15 eV. Within 1.5 eV of the Fermi level it is lowest (0.38) at −1.20 eV.", "The rest of the states lies in shells that aren't named, such as most elements' outer s, or in no orbital, as between the atoms. At the Fermi level it is so large that the named shells are a poor description. Most metals' empty p shells aren't projected on, so their neighbours' counts and shares take in part of that weight."]}, "run_times": {"this_property": ["Our DFT code, r²SCAN single point with density of states, 2 runs (12 atoms, 245 k-points, 1,521-point k-mesh for the density of states): 65 to 70 s each on 16 vCPUs (Intel Xeon).", "Of these, the runs added for the analysis of the shells (methods run: r²SCAN) used 19 vCPU-minutes.", "Of these, the runs added for the analysis of the Fermi level (methods run: r²SCAN) used 17 vCPU-minutes.", "A calculation may also rest on runs that weren't added for it."]}}